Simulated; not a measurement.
{"formula": "CaYbGe2N4", "space_group": "I-4", "property": "band gap", "method": {"name": "HSE06, without phonons or spin–orbit coupling, but for the values that name the coupling", "program": "dft", "known_error": "In our tests on two compounds of divalent ytterbium, HSE06's gap without spin–orbit coupling was 0.3 and 0.85 eV narrower than the measured one."}, "notes": ["HSE06's band edges were sought on its k-mesh, at points where the ground state's bands lie at or near their edges, and where its own levels pointed to a narrower gap. So a place that symmetry doesn't fix is usually taken from those bands, and is only rough.", "The change that spin–orbit coupling makes to the gap is from HSE06 made self-consistent with it.", "HSE06 puts ytterbium's filled 4f levels too high, so a gap that starts from them is too narrow, and far too narrow with the coupling.", "Coordinates of k are in the reciprocal axes of the conventional cell.", "The remaining notes are on the crystal's structure and ground state.", "r²SCAN binds trivalent Yb too weakly, by about 0.6 eV for each Yb atom beyond its usual error, and divalent YbCl₂ by 0.4, in our tests against measurement.", "r²SCAN puts ytterbium's filled 4f states too high, so the real gap may be much wider than r²SCAN's."], "structure": {"cell": {"a": 5.414, "c": 7.187}, "sites": [["Ca", "2a", 0, 0, 0], ["Yb", "2c", 0, 0.5, 0.25], ["Ge", "2b", 0, 0, 0.5], ["Ge", "2d", 0, 0.5, 0.75], ["N", "8g", 0.1713, 0.2499, 0.6248]], "relaxed_in": "r²SCAN", "starting_structure": "a calculated one from the Open Quantum Materials Database"}, "values": {"band_gap_eV": 2.05, "gap_type": "indirect, but nearly direct", "valence_top_at": "near k = (0.6, 0, 0.2)", "conduction_bottom_at": "Γ", "least_direct_gap_eV": 2.07, "least_direct_gap_at": "Γ", "band_gap_with_spin_orbit_eV": 1.46, "gap_type_with_spin_orbit": "direct, or nearly so", "least_direct_gap_with_spin_orbit_eV": 1.46}, "ground_state": {"method": "r²SCAN", "program": "dft", "energy_above_hull_meV_per_atom": 54, "band_gap_eV": 0.28, "band_gap_with_spin_orbit_eV": 0.0, "magnetic_order": "none"}, "notes_on_the_results": {"notes": ["The remaining notes are on the crystal's structure and ground state.", "Spin–orbit coupling takes the ground state's density of states at the Fermi level from 0.00 to 0.93 per eV per atom."]}, "run_times": {"this_property": ["HSE06 single point with band energies (8 atoms, 5×5×5 k-mesh, bands at 6 k-points): 52 s on 16 vCPUs (Intel Xeon).", "HSE06+SOC single point (8 atoms, 5×5×5 k-mesh): 2.5 min on 16 vCPUs (Intel Xeon).", "Together these used 54 vCPU-minutes."]}}